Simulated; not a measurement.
{"step": "RuH2* → RuH* + H*", "face": "Ru(0001)", "about": "Part of a network of reactions for the thermal atomic layer deposition of Ru on itself. The slab was cut from the crystal at rev-vdW-DF2's lattice (a = 2.711, c = 4.276 Å), and is 6.4 Å thick, with its lowest 50% of atoms held. In rev-vdW-DF2's tests of this slab with Cl, CO and an adatom, a finer k-mesh than the energies' moved an energy of adsorption by up to 0.01 eV (0.5%), a wider cell (where the site was the same) by 0.01 eV (0.6%), and more held layers by 0.07 eV (3.3%), where the percentages are of those energies' mean size.", "method": "Plane-wave PAW DFT in our DFT code. rev-vdW-DF2 made the structures and vibrations, from starts that learned potentials proposed, and r²SCAN+rVV10, optB88-vdW and RPBE are single points on those structures. optB88-vdW is close kin to rev-vdW-DF2, so their agreement shows little, and RPBE has no dispersion, so it binds large fragments too weakly. A star marks what is adsorbed. Each fragment is alone in its cell on a clean face, where a film that grows is crowded and rough. Energies are electronic, with no zero-point energy unless they say so. The slab is Ru64, with its lowest 32 atoms held, in a cell of 1.02 nm² by 22.5 Å, with a dipole correction. Its k-mesh is 2×2 shifted for structures and 3×3 shifted for energies, which are extrapolated from a Gaussian smearing of 0.2 eV. Each energy had a search for lower electronic states. rev-vdW-DF2's also tested for a magnet, and the other methods have spin only where it found one. Wavenumbers are with the slab held still, so by the reduced mass the stretch of a bond to one of its atoms is too low, by up to about half where that atom is much the lighter. Reactants and products are each at their lowest found, and apart, from runs that aren't among those timed here. Atoms count as bonded within 1.22 times the sum of their covalent radii plus 0.1 Å, and hollows of different stacking aren't told apart.", "search": "The learned potential PET-MAD began 18 scans and 40 guesses with the bonds half made, and refined the lowest, which it also tried at 24 other places. Another learned potential climbed from 32 copies of the lowest tops. DFT tried 2 of the lowest paths, and a lower one may exist. Moves between sites and conformers are taken to be faster than the step. One calculator jumped between all these structures, which is the likely cause of any warning on its trajectory's energy.", "known_errors": ["Against 15 barriers of small molecules on Ru, Rh, Ir and NiAl, derived from measurements (three are those of functionals that match molecular beams, one of them RPBE), the mean absolute error was 0.41 eV (46% of the mean size) in rev-vdW-DF2, 0.50 (55%) in r²SCAN+rVV10, 0.35 (39%) in optB88-vdW and 0.16 (18%) in RPBE. On average rev-vdW-DF2 put the 7 from the gas 0.56 eV (77%) too low, the 5 splittings on the surface 0.29 eV (31%) too low and the 3 recombinations 0.28 eV (22%) too high. In rev-vdW-DF2, 29 differences between them of over 0.2 eV (0.87 on average) were 58% off, and 86% had the right sign. So rev-vdW-DF2 missed our pass mark (0.2 eV and 25%, with differences under 50% off and 85% right in sign). RPBE met it. Trends between faces are barely tested. No measured case had a halogen, a precursor or a large ligand, or was on Mo or a silicide.", "In all 26 whole reactions that were checked against tabulated enthalpies (of metal halides, carbonyls and RuO₄), all four methods put the way from the gaseous precursor to the film too far uphill, by a mean 1.6 to 1.9 eV a molecule (47% to 57% of the mean size). Their spread doesn't show this error, and how it's shared among the steps is unknown.", "A random 162 steps were searched again on PET-MAD alone, about three times as hard and from another seed. In rev-vdW-DF2 its top was over 0.1 eV lower (about 14% of a typical barrier) in 24, and that much higher in 11. Only 10 of the lower ones were converged saddles that lead to the products, and those were at most 0.5 eV lower.", "As a test of the program alone, VASP made r²SCAN+rVV10 single points on the same structures for 1099 steps of smaller fragments without spin. Its barriers differed from our DFT code's by a mean 0.004 eV (0.6% of their mean size), and by at most 0.03."], "outcome": "The top is a saddle that was converged on DFT's forces, with a negative curvature along its mode. DFT relaxations from its two sides gave the structures before and after it. Those could stop at 0.05 eV/Å, so either may be a shelf and no true minimum.", "top_above_the_reactants_eV": {"rev-vdW-DF2": 0.12, "r²SCAN+rVV10": 0.12, "optB88-vdW": 0.15, "RPBE": 0.11, "range": "0.04 eV, 32% of their mean size (0.03 eV without RPBE)"}, "reaction_energy_eV": {"rev-vdW-DF2": -0.14, "r²SCAN+rVV10": -0.15, "optB88-vdW": -0.11, "RPBE": -0.15, "range": "0.04 eV, 29% of their mean size (0.04 eV without RPBE)", "signs": "agree"}, "rates": {"about": "By transition-state theory, at kT/h over the highest in free energy of the top and the two sides, with no tunnelling, diffusion or count of equivalent paths. Where two fragments meet, a constant is per site, and is to be multiplied by both coverages. The adsorbate's atoms vibrate harmonically on a rigid slab, with imaginary modes and those under 50 cm⁻¹ raised to that, which understates the entropy of what is loosely bound.", "°C": [200, 300, 400], "forward": {"rev-vdW-DF2_zero_point_change_to_the_top_eV": -0.03, "rev-vdW-DF2_prefactor_over_the_top_at_300_°C_per_s": "7.4e+12", "log10_rate_constant_per_s": {"rev-vdW-DF2": [11.9, 12.1, 12.2], "r²SCAN+rVV10": [11.9, 12.1, 12.2], "optB88-vdW": [11.5, 11.8, 12.0], "RPBE": [12.0, 12.2, 12.3], "range": [0.5, 0.4, 0.3], "range_without_RPBE": [0.4, 0.3, 0.2]}}, "backward": {"rev-vdW-DF2_zero_point_change_to_the_top_eV": -0.04, "rev-vdW-DF2_prefactor_over_the_top_at_300_°C_per_s": "1.1e+13", "log10_rate_constant_per_s": {"rev-vdW-DF2": [10.6, 11.1, 11.4], "r²SCAN+rVV10": [10.6, 11.1, 11.4], "optB88-vdW": [10.6, 11.1, 11.4], "RPBE": [10.7, 11.1, 11.5], "range": [0.1, 0.0, 0.1], "range_without_RPBE": [0.0, 0.0, 0.0]}}}, "in_rev-vdW-DF2": {"apart": {"RuH2*": "Ru to 4 Ru; H to 1 Ru (×2)", "RuH*": "Ru to 3 Ru; H to 1 Ru", "H*": "H to 3 Ru"}, "along_the_path": {"before": {"eV_against_the_top_on_the_structures_mesh": -0.11, "parting_Ru1–H3_Å": 1.89, "bonded": "Ru to 4 Ru; H to 1 Ru (×2)"}, "top": {"eV_against_the_top_on_the_structures_mesh": 0.0, "parting_Ru1–H3_Å": 2.36, "bonded": "Ru to 3 Ru; H to 1 Ru; H to 2 Ru"}, "after": {"eV_against_the_top_on_the_structures_mesh": -0.03, "parting_Ru1–H3_Å": 2.78, "bonded": "Ru to 3 Ru; H to 1 Ru; H to 3 Ru"}}, "at_the_top": {"bonds_to_the_slab_Å": {"Ru1–Ru(s)": [2.35, 2.38, 2.56], "H2–Ru(s)": [1.9], "H3–Ru(s)": [1.84, 1.91]}, "own_bonds_Å": {"Ru1–H2": 1.7}, "bader_charge_e": -0.34, "bader_charges_e": {"Ru1": 0.12, "H2": -0.21, "H3": -0.24}, "work_function_eV": {"clean": 5.3, "with_it": 4.94}, "d_band_centre_of_the_bonded_atoms_when_clean_eV": -1.46, "largest_move_of_a_slab_atom_Å": 0.17, "wavenumbers_cm-1": "385i 100 117 202 386 773 848 1106 1515", "structure_Å": "Ru1 0.00 0.00 1.78; H2 0.17 1.68 1.95; H3 -1.06 -2.04 1.26; Ru(s) -1.52 -0.63 0.06; Ru(s) 1.47 -0.62 0.05; Ru(s) -0.01 1.91 0.08; Ru(s) 0.00 -2.93 0.05"}}, "run_times": ["a search for a fragment's poses with the learned potential PET-MAD (67 atoms): 108 s on 16 vCPUs (AMD EPYC).", "a search for a step's saddles with the learned potential PET-MAD (67 atoms): 502 s on 16 vCPUs (AMD EPYC).", "rev-vdW-DF2 search for a saddle and its ends in our DFT code, with the learned potential PET-MAD choosing the steps (67 atoms): 739 s on 16 vCPUs (AMD EPYC).", "rev-vdW-DF2 relaxation of a slab in our DFT code (64 atoms): 29 s on 16 vCPUs (AMD EPYC).", "rev-vdW-DF2 single point on a slab in our DFT code, with a search for lower electronic states, 3 runs (64 to 67 atoms): 16 to 382 s each on 16 vCPUs (AMD EPYC).", "r²SCAN+rVV10 single point on a slab in our DFT code, with a search for lower electronic states, 2 runs (64 to 67 atoms): 130 to 179 s each on 16 vCPUs (AMD EPYC).", "optB88-vdW single point on a slab in our DFT code, with a search for lower electronic states, 2 runs (64 to 67 atoms): 32 to 62 s each on 16 vCPUs (AMD EPYC).", "RPBE single point on a slab in our DFT code, with a search for lower electronic states, 2 runs (64 to 67 atoms): 24 to 48 s each on 16 vCPUs (AMD EPYC).", "searches for saddles and their ends with a learned potential, and not DFT (67 atoms): 21 s on one shared H100.", "rev-vdW-DF2 force constants of an adsorbate by finite differences in our DFT code (67 atoms): 279 s on 16 vCPUs (AMD EPYC)."]}